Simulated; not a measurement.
{"formula": "La5Pt2Al3", "space_group": "Cmcm", "property": "relaxed structure and formation energy", "method": {"name": "r²SCAN", "program": "dft", "known_error": "On alloys and other crystals with few anions or none in our tests, it missed measured formation enthalpies by 0.05 eV per atom and volumes by 1.5% on average. Its competing phases and elements may have used any of our builds. Put on one zero, their energies agreed within 0.13 meV per atom in nine of ten, but about one magnetic run in fifty ended in another state."}, "notes": ["A learned potential took the relaxation's first steps, and DFT finished it. No distortion of lower symmetry was looked for, except any that an order of spins or orbitals brings, so the crystal may be unstable against one.", "The values with spin–orbit coupling rest on a further run, with no atom moved. All the others leave it out.", "The hull is built from a list of measured and predicted phases of these elements, in the same method. Most of those were relaxed by a learned potential and then loosely by DFT, which in a few left the potential's cell as it was.", "In our tests the cohesive energies of 22 transition metals missed by 0.4 eV per atom on average, and a compound carries its elements' errors in proportion.", "The states at the Fermi level are averaged over about 0.1 eV.", "A label such as La1 counts that element's sites, in the structure's order.", "The formation energy is relative to double hcp La, fcc Pt and fcc Al.", "Our list of phases has no other structure of this formula, so none was compared."], "values": {"formation_energy_eV_per_atom": -0.753, "energy_above_hull_meV_per_atom": 47, "cohesive_energy_eV_per_atom": 4.93, "band_gap_eV": 0.0, "states_at_fermi_level_per_eV_per_atom": 0.8, "unenhanced_sommerfeld_coefficient_mJ_per_K2_per_mol_of_atoms": 1.89, "density_g_per_cm3": 7.1, "volume_Å3_per_atom": 27.28, "magnetic_order": "none", "formation_energy_with_spin_orbit_eV_per_atom": -0.747, "band_gap_with_spin_orbit_eV": 0.0, "states_at_fermi_level_with_spin_orbit_per_eV_per_atom": 0.8, "dimensions_of_bonding": 3, "is_polar": false, "nearest_neighbours_Å": {"Pt–Al": 2.5, "La–Pt": 2.93, "La–Al": 3.2}, "neighbours": {"La1": "4 Pt (2 at 2.93 and 2 at 3.35 Å, the nearest two 85° apart), 6 Al (1 at 3.46, 4 at 3.50 and 1 at 3.68 Å) and 8 La (2 at 4.02 and 6 at 4.23 Å)", "La2": "2 Pt at 3.02 Å, 5 Al (1 at 3.20, 2 at 3.33 and 2 at 3.58 Å) and 5 La (2 at 3.46, 1 at 3.75 and 2 at 3.86 Å)", "La3": "5 Al (1 at 3.29, 2 at 3.30 and 2 at 3.80 Å), 8 La at 3.46 to 4.23 Å and 2 Pt at 3.70 Å", "Pt": "3 Al (1 at 2.50 and 2 at 2.59 Å), 4 La (1 at 2.93, 2 at 3.02 and 1 at 3.35 Å) and 1 Pt at 2.94 Å", "Al1": "2 Pt at 2.50 Å (105° apart) and 7 La (2 at 3.29, 4 at 3.33 and 1 at 3.46 Å)", "Al2": "2 Pt at 2.59 Å (69° apart) and 9 La at 3.20 to 3.80 Å"}, "lowest_mixture_of_other_formulas": [{"formula": "LaAl", "space_group": "Cmcm", "share_of_atoms": 0.371, "formation_energy_eV_per_atom": -0.466, "structure_is_from": "the Materials Project"}, {"formula": "LaPtAl", "space_group": "Pnma", "share_of_atoms": 0.343, "formation_energy_eV_per_atom": -1.125, "structure_is_from": "the Materials Project"}, {"formula": "La7Pt3", "space_group": "P6_3mc", "share_of_atoms": 0.286, "formation_energy_eV_per_atom": -0.844, "structure_is_from": "the Materials Project"}], "energy_above_that_mixture_meV_per_atom": 47}, "structure": {"cell": {"a": 14.419, "b": 7.143, "c": 10.594}, "sites": [["La", "4c", 0, 0.1196, 0.25], ["La", "8e", 0.3698, 0, 0], ["La", "8g", 0.2148, 0.7609, 0.25], ["Pt", "8f", 0, 0.183, 0.5631], ["Al", "4c", 0, 0.6042, 0.25], ["Al", "8e", 0.1477, 0, 0]], "relaxed_in": "r²SCAN", "before_relaxation": {"source": "a guess, made by putting other elements into another crystal's structure, and relaxing or resizing it with learned potentials", "space_group": "Cmcm", "cell": {"a": 14.503, "b": 7.064, "c": 10.654}, "sites": [["La", "4c", 0, 0.1164, 0.25], ["La", "8e", 0.3672, 0, 0], ["La", "8g", 0.2132, 0.7551, 0.25], ["Pt", "8f", 0, 0.1867, 0.5643], ["Al", "4c", 0, 0.5952, 0.25], ["Al", "8e", 0.1462, 0, 0]]}}, "notes_on_the_results": {"notes": ["The relaxed crystal is itself among the listed phases, one built by analogy with a form of La₅Ni₂Al₃.", "No lower state came from starting with parallel or opposed spins."]}, "run_times": {"relaxation_and_ground_state": ["The learned potential PET-MAD, first guess at the structure, which DFT may not use (20 atoms): 12 s on 4 vCPUs (Intel Xeon).", "r²SCAN single point, 2 runs (20 atoms): 14 s (72 k-points, light settings) and 33 s (24 k-points, spin-polarised) on 4 vCPUs (AMD EPYC).", "r²SCAN single point, 18 runs: from 12 s (20 atoms, 192 k-points) to 2.4 min (40 atoms, 54 k-points, spin-polarised, light settings) on 16 vCPUs, summing to 11 min.", "r²SCAN relaxation (20 atoms, 108 k-points, 6 steps): 42 s on 16 vCPUs (Intel Xeon).", "r²SCAN single point with band energies (20 atoms, 108 k-points, bands at 106 k-points): 40 s on 16 vCPUs (AMD EPYC).", "r²SCAN single point with density of states (20 atoms, 45 k-points, 360-point k-mesh for the density of states): 39 s on 16 vCPUs (Intel Xeon).", "r²SCAN+SOC single point with density of states (20 atoms, 45 k-points, 360-point k-mesh for the density of states): 85 s on 16 vCPUs (Intel Xeon).", "Together these used 3.9 vCPU-hours."]}}